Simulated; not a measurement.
{"material": "amorphous SiO₂/largely crystalline HfO₂ with an oxide layer of 75% Ba and 25% Ti", "family": "dipole layers between amorphous silica and largely crystalline hafnia", "design": {"dopant": "Ba", "codopant": "Ti", "share": 25}, "added_cations_1e14_per_cm2": {"Ba": 5.44, "Ti": 1.81}, "method": "Learned potentials made this structure. NEP89 quenched the two films, and PET-MAD relaxed them, and then, with every mass set to 25 u, melted the middle of the stack at 5000 K, held it at 3200 K for 4.5 ps, cooled it to 1400 K in 9 ps and then to 100 K, and relaxed it. r²SCAN at 500 eV (PAW, Γ point, dipole correction) then relaxed it for up to 12 steps, towards 0.12 eV/Å. Atoms tagged 0 stayed where the potentials put them, and those tagged 2 moved as one body. The undoped stacks' and crystalline oxides' values were calculated beforehand in the DFT code, with the same PAW files. A threshold shift is the vacuum step of a blank, which is the same stack with a layer of HfO₂, less this stack's.", "check_against_measurements": "This method missed its check: for six elements, differences between mean shifts were 0.32 V off, where 0.25 was allowed and predicting no change gives 0.44. That supports a large change's direction, and not its size. The other quantities are unchecked. No measured shift was compared for Ba. Measured with Ti alone, in other stacks: about +0.25 V for 1 nm of its oxide (Maeng et al., Applied Physics Letters 96, 082905, 2010).", "limits": "There is no silicon channel, gate metal or fixed charge, and the layer was put at the interface by hand. The potentials have no explicit long-range electrostatics. PET-MAD's energies favour large dipoles more than r²SCAN's do, so it probably exaggerates differences between layers. The slab's free faces can set its gap. The melt's height is fixed by an assumed volume for each oxide, which the added thickness mostly repeats.", "note": "This is one small glass. Its step scatters from glass to glass by 0.6 to 1.2 V, depending on the layer, so only the mean of many is a prediction. A state's shares are as the DFT code divides it among the atoms, and another division would give other shares.", "zero_of_the_shifts": "The blank only adds HfO₂ to HfO₂, which should shift nothing, yet its vacuum step lies 0.26 ± 0.05 V from that of the stack with no layer, for an unknown cause. So the zero of these shifts is unsure by about that much, and those from the blank were mostly more negative than the measured ones.", "threshold_shift_of_all_cells_V": {"mean": -1.033, "standard_error": 0.081, "cells": 127, "mean_from_the_stack_with_no_layer": -0.768}, "r2SCAN": {"vacuum_step_hafnia_less_silica_eV": -0.828, "slab_gap_eV": 3.673, "highest_filled_state_shares": {"O": 0.94, "Si": 0.0, "Hf": 0.05, "Ba": 0.0, "Ti": 0.0}, "lowest_empty_state_shares": {"O": 0.21, "Si": 0.01, "Hf": 0.01, "Ba": 0.01, "Ti": 0.75}, "threshold_shift_V": -1.175, "largest_force_left_eV_per_angstrom": 0.512, "dopants": {"Ba": {"effective_coordination_number": 5.75, "oxygen_bond_angstrom": 2.703, "share_of_its_oxygens_on_Si": 0.35, "share_of_its_oxygens_on_Hf": 0.69}, "Ti": {"effective_coordination_number": 4.69, "oxygen_bond_angstrom": 1.88, "share_of_its_oxygens_on_Si": 0.4, "share_of_its_oxygens_on_Hf": 0.6}}, "Si_O_Si_bridges": 44, "oxygens_on_one_Si": 8, "O_O_bonds": 0}, "structure_from_the_learned_potentials": {"cell_angstrom": [10.5, 10.5, 30.0], "elements": "O O Si O Si Si Si O O O O Si O O O O O O O Si O Si O Si O Si Si O O Si O Si O O O O O Si O O Si O Si Si O O Si O O O O Si Si O O O Si O Si O O O O O O O O Si O Si Si O Hf O O Hf O Hf O O Hf O Hf O O O O O Hf Hf O O Hf O O O O Hf O O Hf O O O O O O O Hf Hf O O O O Hf O Hf O Hf Hf O O Hf Hf Hf O O Hf O O Hf O Hf O O O O Hf O Hf O O O O Ba O O O Ba O O O Ba O Ti Ba Ba O Ba O Ti O", "tags": "011100011011011010010101011011011011110001000101111110110001100010011101221111111222212112211211212112111122122121222221122211212222211122112121111111111111111111", "positions_angstrom": [[1.367, 3.552, 9.095], [0.511, 5.258, 10.803], [6.751, 5.091, 9.621], [3.95, 5.228, 11.567], [2.68, 0.043, 7.3], [1.785, 3.06, 7.599], [7.221, 2.867, 5.984], [4.843, 9.78, 12.736], [6.858, 0.02, 11.622], [1.906, 1.447, 7.532], [8.822, 8.92, 10.935], [3.838, 8.637, 12.362], [5.672, 4.278, 8.687], [0.333, 10.468, 11.675], [4.62, 7.291, 12.845], [3.459, 10.0, 8.646], [3.468, 9.983, 15.46], [0.466, 3.497, 6.674], [2.461, 7.602, 8.626], [9.848, 1.287, 11.558], [6.526, 1.433, 5.583], [2.359, 10.28, 14.295], [8.234, 2.994, 7.336], [7.884, 10.167, 10.467], [9.153, 5.465, 6.606], [5.241, 6.112, 11.918], [6.327, 10.283, 13.136], [6.089, 9.77, 6.817], [5.841, 1.179, 13.86], [4.38, 1.927, 13.949], [8.081, 5.749, 8.925], [10.44, 9.082, 10.893], [10.378, 2.729, 11.143], [5.876, 3.805, 6.197], [8.299, 2.104, 15.453], [0.375, 7.724, 11.668], [5.99, 6.297, 10.48], [1.009, 3.733, 10.627], [10.291, 7.312, 7.919], [7.688, 7.738, 7.394], [4.943, 3.433, 7.508], [9.158, 1.419, 13.011], [8.811, 6.591, 7.727], [9.366, 3.856, 6.454], [3.839, 0.305, 6.152], [3.624, 8.447, 10.78], [5.399, 0.698, 6.549], [2.237, 3.356, 11.575], [8.754, 6.036, 11.97], [6.361, 5.472, 12.915], [2.514, 8.945, 13.253], [10.384, 6.185, 11.96], [7.711, 4.816, 12.256], [5.242, 8.067, 8.607], [7.324, 4.131, 10.83], [10.481, 3.235, 14.483], [3.756, 8.474, 9.178], [8.5, 3.417, 5.064], [6.584, 8.789, 7.984], [4.51, 3.072, 12.818], [0.311, 5.843, 13.446], [1.533, 9.385, 7.004], [3.312, 3.668, 7.297], [7.314, 9.8, 9.033], [4.409, 2.539, 15.422], [0.505, 9.265, 9.396], [5.182, 1.82, 7.739], [9.016, 2.597, 14.128], [8.18, 3.83, 13.427], [3.311, 4.084, 12.497], [1.046, 8.33, 8.182], [8.842, 0.954, 10.334], [8.565, 9.546, 23.401], [5.067, 0.481, 24.928], [6.976, 4.951, 19.312], [1.639, 8.59, 19.557], [1.592, 9.827, 21.336], [3.604, 3.548, 17.051], [0.228, 7.23, 18.882], [5.05, 9.9, 21.321], [10.437, 0.72, 20.761], [10.313, 5.414, 23.12], [1.561, 4.294, 23.405], [3.315, 0.158, 23.117], [3.314, 5.405, 23.11], [8.632, 4.594, 21.307], [10.315, 0.163, 23.109], [5.082, 5.012, 21.259], [10.203, 5.84, 17.466], [6.815, 6.881, 24.502], [1.563, 0.48, 24.93], [6.298, 7.526, 19.875], [4.965, 8.887, 19.472], [1.561, 2.922, 24.879], [9.007, 4.134, 17.408], [5.483, 2.946, 17.791], [5.06, 2.923, 24.883], [5.445, 3.564, 19.646], [3.313, 2.879, 22.923], [3.513, 7.404, 19.502], [6.696, 0.753, 20.902], [8.562, 5.733, 24.936], [3.226, 10.16, 19.398], [1.584, 4.65, 21.354], [1.614, 7.106, 21.016], [1.931, 8.94, 17.487], [10.314, 8.136, 22.922], [6.814, 8.135, 22.918], [7.058, 6.113, 20.989], [10.315, 6.884, 24.507], [5.064, 5.732, 24.924], [4.819, 1.946, 20.703], [10.315, 2.887, 22.922], [9.677, 1.944, 19.37], [3.315, 6.878, 24.498], [3.314, 8.131, 22.914], [10.316, 1.63, 24.503], [6.816, 0.162, 23.111], [6.815, 1.628, 24.507], [3.165, 0.866, 21.058], [4.794, 9.236, 17.495], [8.566, 0.48, 24.929], [1.564, 9.545, 23.4], [3.315, 1.628, 24.507], [10.446, 6.028, 20.926], [6.522, 10.327, 19.187], [8.564, 8.175, 24.875], [3.155, 5.688, 20.683], [5.064, 8.173, 24.872], [8.566, 2.922, 24.877], [5.064, 4.29, 23.404], [6.815, 5.41, 23.113], [8.565, 4.297, 23.407], [3.554, 4.371, 19.14], [1.592, 1.866, 20.732], [8.751, 7.122, 20.867], [1.567, 8.174, 24.873], [5.066, 9.544, 23.401], [7.184, 2.467, 20.038], [8.739, 3.668, 19.378], [1.566, 5.732, 24.931], [2.986, 1.134, 13.605], [6.809, 2.883, 22.926], [8.527, 10.419, 21.271], [3.335, 7.27, 15.832], [8.741, 6.918, 16.779], [0.839, 6.247, 15.854], [1.66, 3.944, 16.46], [6.314, 0.784, 16.486], [2.82, 1.5, 17.418], [2.695, 4.658, 13.882], [7.247, 9.481, 14.14], [0.232, 1.715, 16.924], [0.135, 9.976, 19.257], [1.105, 4.682, 14.807], [9.614, 8.363, 14.563], [6.889, 4.746, 16.039], [0.869, 10.311, 14.847], [8.497, 8.644, 18.82], [10.394, 4.841, 19.345], [3.173, 10.221, 17.34], [4.447, 5.197, 16.443]]}, "structure_after_r2SCAN": {"cell_angstrom": [10.5, 10.5, 30.0], "elements": "O O Si O Si Si Si O O O O Si O O O O O O O Si O Si O Si O Si Si O O Si O Si O O O O O Si O O Si O Si Si O O Si O O O O Si Si O O O Si O Si O O O O O O O O Si O Si Si O Hf O O Hf O Hf O O Hf O Hf O O O O O Hf Hf O O Hf O O O O Hf O O Hf O O O O O O O Hf Hf O O O O Hf O Hf O Hf Hf O O Hf Hf Hf O O Hf O O Hf O Hf O O O O Hf O Hf O O O O Ba O O O Ba O O O Ba O Ti Ba Ba O Ba O Ti O", "tags": "011100011011011010010101011011011011110001000101111110110001100010011101221111111222212112211211212112111122122121222221122211212222211122112121111111111111111111", "positions_angstrom": [[1.367, 3.552, 9.095], [0.884, 4.898, 11.158], [6.773, 5.06, 9.618], [4.36, 4.543, 11.347], [2.68, 0.043, 7.3], [1.785, 3.06, 7.599], [7.221, 2.867, 5.984], [5.178, 8.82, 13.186], [6.751, -0.472, 11.656], [1.906, 1.447, 7.532], [8.84, 8.667, 10.815], [3.882, 8.294, 12.394], [5.672, 4.278, 8.687], [0.283, 10.175, 11.796], [4.127, 6.698, 12.557], [3.459, 10.0, 8.646], [3.699, 9.685, 15.561], [0.466, 3.497, 6.674], [2.461, 7.602, 8.626], [9.9, 1.061, 11.672], [6.526, 1.433, 5.583], [2.577, 10.024, 14.429], [8.234, 2.994, 7.336], [7.862, 9.939, 10.524], [9.153, 5.465, 6.606], [5.243, 5.786, 11.82], [6.538, 9.729, 13.257], [6.089, 9.77, 6.817], [5.989, 0.6, 13.957], [4.663, 1.541, 14.049], [8.081, 5.749, 8.925], [10.449, 8.866, 10.872], [10.567, 2.402, 11.122], [5.876, 3.805, 6.197], [8.465, 2.084, 15.542], [0.496, 7.483, 11.512], [5.976, 6.257, 10.438], [1.228, 3.406, 10.68], [10.291, 7.312, 7.919], [7.688, 7.738, 7.394], [4.943, 3.433, 7.508], [9.314, 1.314, 13.146], [8.811, 6.591, 7.727], [9.366, 3.856, 6.454], [3.839, 0.305, 6.152], [3.746, 8.563, 10.8], [5.399, 0.698, 6.549], [2.539, 2.797, 11.37], [9.023, 5.791, 12.07], [6.469, 5.48, 12.86], [2.624, 8.764, 13.311], [10.652, 5.978, 12.091], [7.815, 4.73, 12.276], [5.242, 8.067, 8.607], [7.392, 4.118, 10.818], [10.589, 3.236, 14.478], [3.756, 8.474, 9.178], [8.5, 3.417, 5.064], [6.584, 8.789, 7.984], [4.807, 2.592, 12.834], [0.626, 5.894, 13.611], [1.533, 9.385, 7.004], [3.312, 3.668, 7.297], [7.314, 9.8, 9.033], [4.781, 2.192, 15.497], [0.505, 9.265, 9.396], [5.182, 1.82, 7.739], [9.134, 2.544, 14.184], [8.212, 3.683, 13.428], [3.602, 3.522, 12.336], [1.046, 8.33, 8.182], [8.753, 0.777, 10.574], [9.066, 9.183, 23.51], [5.568, 0.119, 25.037], [7.451, 4.618, 19.4], [2.123, 8.252, 19.684], [2.091, 9.482, 21.451], [4.011, 3.224, 17.129], [0.678, 6.927, 19.04], [5.546, 9.55, 21.416], [10.939, 0.401, 20.874], [10.813, 5.051, 23.228], [2.061, 3.932, 23.514], [3.816, -0.205, 23.225], [3.814, 5.042, 23.219], [9.113, 4.252, 21.416], [10.816, -0.2, 23.217], [5.572, 4.654, 21.358], [10.646, 5.574, 17.615], [7.315, 6.518, 24.61], [2.063, 0.117, 25.038], [6.768, 7.188, 19.954], [5.442, 8.569, 19.539], [2.061, 2.559, 24.988], [9.511, 3.842, 17.545], [5.897, 2.654, 17.858], [5.56, 2.561, 24.992], [5.913, 3.231, 19.738], [3.813, 2.517, 23.032], [3.997, 7.084, 19.624], [7.174, 0.427, 21.0], [9.062, 5.371, 25.044], [3.705, 9.834, 19.502], [2.083, 4.315, 21.464], [2.103, 6.767, 21.142], [2.384, 8.571, 17.615], [10.814, 7.774, 23.031], [7.314, 7.772, 23.027], [7.529, 5.782, 21.089], [10.815, 6.521, 24.616], [5.564, 5.369, 25.033], [5.307, 1.609, 20.804], [10.816, 2.524, 23.03], [10.186, 1.638, 19.492], [3.815, 6.516, 24.606], [3.814, 7.768, 23.023], [10.816, 1.267, 24.612], [7.316, -0.2, 23.22], [7.315, 1.265, 24.615], [3.664, 0.521, 21.188], [5.208, 8.94, 17.556], [9.066, 0.118, 25.038], [2.064, 9.182, 23.509], [3.815, 1.266, 24.616], [10.938, 5.697, 21.061], [6.989, 10.012, 19.274], [9.064, 7.813, 24.983], [3.641, 5.349, 20.793], [5.564, 7.81, 24.981], [9.066, 2.559, 24.985], [5.564, 3.928, 23.513], [7.315, 5.047, 23.222], [9.065, 3.934, 23.515], [4.017, 4.059, 19.225], [2.096, 1.526, 20.9], [9.218, 6.781, 20.992], [2.067, 7.811, 24.982], [5.566, 9.182, 23.509], [7.657, 2.128, 20.095], [9.236, 3.348, 19.512], [2.067, 5.37, 25.039], [3.226, 0.834, 13.705], [7.31, 2.52, 23.034], [9.016, 10.097, 21.364], [3.782, 7.016, 15.858], [9.182, 6.644, 16.926], [1.355, 5.882, 16.027], [2.136, 3.5, 16.259], [6.71, 0.514, 16.572], [3.191, 1.201, 17.564], [2.857, 4.217, 13.6], [7.71, 9.127, 14.148], [0.595, 1.522, 16.936], [0.643, 9.671, 19.374], [1.464, 4.421, 14.789], [10.014, 8.079, 14.71], [7.311, 4.546, 16.33], [1.108, 10.12, 15.027], [8.987, 8.369, 18.987], [10.902, 4.526, 19.465], [3.563, 9.917, 17.465], [4.788, 4.883, 16.483]]}, "run_times": ["melt and quench of 2 cells with the learned potential PET-MAD, 64 runs (162 atoms): 2,388 to 5,431 s each on 4 vCPUs (AMD EPYC, Intel Xeon).", "r²SCAN relaxation, 127 runs (162 atoms): 102 to 823 s each on 16 vCPUs (AMD EPYC, Intel Xeon).", "HSE06 single point, 4 runs (162 atoms): 502 to 1,070 s each on 16 vCPUs (AMD EPYC, Intel Xeon)."]}